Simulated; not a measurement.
{"formula": "Fe2Zn5", "space_group": "P4/mbm", "property": "magnetic moments under pressure", "method": {"name": "r²SCAN, from cells of slightly less and more volume with the shape and atoms relaxed, at 0 K", "program": "dft", "known_error": "In our tests of r²SCAN on three strongly magnetic metals, the net moment's fall with pressure was within 12% of the measured one in two of them, but three times too small in YFe₂, and in 29 crystals whose d ln m/d ln V was 1 or more, another meta-GGA found no magnetic order in half, and typically differed by a factor of two in the rest."}, "notes": ["The remaining notes are on the crystal's structure and ground state.", "r²SCAN puts the magnetic metals Cr, Fe and Co too low in energy beside many of their compounds, so one that has been made can seem unstable, most of all where that element is among its competing phases.", "r²SCAN can give a metal moments that are too large, or that the real one lacks, and can choose the wrong order."], "values": {"log_moment_slope_with_log_volume": 0.92, "hydrostatic_bulk_modulus_GPa": 103}, "structure": {"cell": {"a": 8.698, "c": 2.565}, "sites": [["Fe", "4g", 0.1848, 0.6848, 0], ["Zn", "2c", 0, 0.5, 0.5], ["Zn", "8j", 0.058, 0.2085, 0.5]], "relaxed_in": "r²SCAN", "starting_structure": "a calculated one from the Alexandria database"}, "ground_state": {"method": "r²SCAN", "program": "dft", "energy_above_hull_meV_per_atom": 50, "magnetic_order": "antiferromagnetic"}, "notes_on_the_results": {"notes": ["With 2% less and more volume (steps of 0.02 in ln V), and the shape and atoms relaxed, in the same magnetic order, the pressure changes by +2.16 and −1.97 GPa, which is a bulk modulus of 103 GPa. Each 1% of volume changes a by 0.35% and c by 0.29%.", "The integral of the spin density's size, which is 0.84 μB per atom, changes by −1.90% when squeezed and by +1.80% when stretched, so d ln m/d ln V is 0.92."]}, "run_times": {"this_property": ["r²SCAN relaxation in a fixed cell, 5 runs (14 atoms, 416 k-points, spin-polarised): from 21 s (1 step) to 37 s (3 steps) on 16 vCPUs (AMD EPYC), summing to 2.3 min."]}}